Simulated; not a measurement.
{"formula": "ZrSnS3", "space_group": "Pnma", "property": "the optical frequencies, with the atoms that move in each", "method": {"name": "lattice dynamics at Γ, starting from the crystal as relaxed in optB86b-vdW", "program": "VASP 6.6.1", "run_in": "optB86b-vdW", "as_run": ["VASP calculated the vibrations at Γ from displacements in optB86b-vdW, for the relaxed crystal."], "in_general": "The harmonic frequencies at the zone centre of the primitive cell are calculated in the ground state's own method and magnetic order, for a metal or an insulator. They leave out the longitudinal shift, anharmonicity and the rest of the zone, so they can't show that a crystal is stable. Against 15 or more crystals' measurements, r²SCAN's and HSE06's highest frequency was typically 2 or 3% off, more if soft. Our DFT code gives the force constants, or VASP the forces on displaced atoms, from which our own scripts take them. The scripts impose the crystal's symmetry and the acoustic sum rule, and find the modes."}, "notes": ["VASP calculated the vibrations at Γ from displacements in optB86b-vdW, for the relaxed crystal."], "structure": {"cell": {"a": 9.229, "b": 3.724, "c": 13.77}, "sites": [["Zr", "4c", 0.1631, 0.25, 0.048], ["Sn", "4c", 0.039, 0.25, 0.6705], ["S", "4c", 0.0108, 0.25, 0.8913], ["S", "4c", 0.1687, 0.25, 0.4896], ["S", "4c", 0.2719, 0.25, 0.2173]], "relaxed_in": "optB86b-vdW", "starting_structure": "a measured one from the Crystallography Open Database"}, "values": {"lowest_optical_vibration_at_Γ_in_cm⁻¹": 31, "highest_vibration_at_Γ_without_the_longitudinal_shift_in_cm⁻¹": 330}, "notes_on_the_results": {"notes": ["Optical vibrations at Γ in cm⁻¹, each with the element that has the largest share of its kinetic energy: 31 (42% Sn), 32 (42% Sn), 41 (89% Sn), 45 (86% Sn), 50 (79% Sn), 51 (82% Sn), 53 (81% Sn), 60 (49% Sn), 62 (64% Sn), 65 (61% Zr), 66 (45% Sn), 68 (47% Sn), 74 (57% Zr), 76 (58% Zr), 79 (80% Zr), 80 (82% Zr), 84 (78% Sn), 112 (44% Sn), 115 (46% Sn), 154 (50% Zr), 156 (59% Zr), 166 (67% S), 167 (70% S), 177 (88% S), 181 (84% S), 189 (85% S), 189 (88% S), 191 (87% S), 199 (88% S), 212 (91% S), 212 (91% S), 214 (90% S), 215 (90% S), 229 (77% S), 229 (75% S), 235 (99% S), 236 (99% S), 242 (87% S), 245 (99% S), 245 (99% S), 250 (81% S), 257 (86% S), 258 (84% S), 263 (96% S), 279 (98% S), 279 (76% S), 285 (73% S), 285 (80% S), 297 (84% S), 300 (59% S), 304 (74% S), 310 (93% S), 315 (98% S), 316 (94% S), 320 (95% S), 327 (76% S), 330 (67% S). In a polar crystal these are the transverse frequencies.", "Each element's frequency in cm⁻¹, if one of its atoms moved in every primitive cell, all in step, with the other atoms held, as a root mean square over sites and directions: Zr 165, Sn 102 and S 236. That leaves out the forces between an atom and its own copies, the nearest 3.7 Å away, so an atom that moved alone could be far faster. The root mean square of all the frequencies at Γ, with the three acoustic ones as zero, is 202 cm⁻¹."]}, "run_times": {"this_calculation": ["VASP, optB86b-vdW forces in one displaced cell for Γ phonons, 40 runs (20 atoms): from 3.6 min (60 k-points) to 66 min (198 k-points) on 16 vCPUs, summing to 9.6 h."]}}